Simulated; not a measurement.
{"formula": "Rb2Y2Te3Se", "space_group": "P3m1", "property": "spin–orbit splittings at the band edges", "method": {"name": "r²SCAN with spin–orbit coupling", "program": "dft", "known_error": "In our tests on 11 semiconductors with no atom heavier than tellurium, r²SCAN's split-off energies were typically 5% under the measured ones (in Carrier and Wei, arXiv:cond-mat/0403409), while its gaps are usually too narrow, and its spin splittings have had only one test against measurement (Sakano et al., arXiv:1205.3005)."}, "notes": ["The bands, and so the gap, were made self-consistent with spin–orbit coupling, with no atom moved.", "The remaining notes are on the crystal's structure and ground state.", "The gap in r²SCAN+rVV10 is typically 20 to 30% too narrow, by our tests.", "With spin–orbit coupling a gap in r²SCAN+rVV10 is usually too narrow, so it needn't be nearer the real one than the gap without."], "values": {"r²SCAN_gap_without_the_coupling_eV": 1.57, "r²SCAN_gap_with_the_coupling_eV": 1.29, "valence_top_at": "Γ", "conduction_bottom_at": "M", "valence_spin_splitting_meV": 0, "valence_spin_splitting_coefficient_α_eV_Å": "under 0.05", "conduction_spin_splitting_meV": 0, "conduction_spin_splitting_coefficient_α_eV_Å": "under 0.05"}, "structure": {"cell": {"a": 4.403, "c": 16.685}, "sites": [["Rb", "1a", 0, 0, 0], ["Rb", "1b", "1/3", "2/3", 0.4863], ["Y", "1c", "2/3", "1/3", 0.2286], ["Y", "1c", "2/3", "1/3", 0.7432], ["Te", "1a", 0, 0, 0.334], ["Te", "1a", 0, 0, 0.6388], ["Te", "1b", "1/3", "2/3", 0.8476], ["Se", "1b", "1/3", "2/3", 0.141]], "relaxed_in": "r²SCAN+rVV10", "starting_structure": "a calculated one from the Open Quantum Materials Database"}, "ground_state": {"method": "r²SCAN+rVV10", "program": "dft", "energy_above_hull_meV_per_atom": 14, "magnetic_order": "none"}, "notes_on_the_results": {"notes": ["Without the coupling, neither edge is a threefold level that lies clear of the other bands, so no split-off energy is given.", "Spins at the valence edge: the band's two branches lie within 1 meV of each other. Near Γ they have no splitting that is linear in k, or one with a coefficient under 0.05 eV Å.", "Spins at the conduction edge: the band's two branches lie within 1 meV of each other. Near M they have no splitting that is linear in k, or one with a coefficient under 0.05 eV Å. The fit gives about 0.011, which is too small to be resolved here."]}, "run_times": {"this_property": ["r²SCAN single point, 2 runs (8 atoms): 12 s (36 k-points) and 26 s (225 k-points) on 4 vCPUs (Intel Xeon).", "r²SCAN single point with band energies, 3 runs (8 atoms, 36 k-points): from 14 s (bands at 12 k-points) to 33 s (bands at 50 k-points) on 4 vCPUs (Intel Xeon), summing to 72 s.", "r²SCAN+SOC single point with band energies (8 atoms, 36 k-points, with a search for the band edges over many further k-points): 30 s on 16 vCPUs (Intel Xeon).", "Together these used 15 vCPU-minutes."]}}